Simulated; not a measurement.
{"subject": "Diffusion of one Co adatom on one layer of pseudomorphic Cu on Pt(111)", "series": ["Adatoms on one layer of pseudomorphic Cu on Pt(111), in which the adatom changes", "Co adatoms on Pt(111), with a pseudomorphic cap beneath them, in which the cap changes"], "substrate": "The cell has Cu₁₆Pt₄₈ and one adatom, in 11.10 × 11.10 Å at 60°, and is 22.3 Å high. It was cut from the fcc crystal (a = 3.926 Å in r²SCAN+rVV10), with close-packed rows along x, and its lowest 32 atoms are held. The added element's arrangement is a chosen model, begun on the sites that continue the metal's own stacking, and wasn't compared with others, such as mixed, clustered or misfitted ones. The clean slab was relaxed in each semilocal method, also from one random shake, which found nothing lower by over 0.02 eV. No other reconstruction was tried, whatever the real face does.", "method": {"r²SCAN+rVV10": "Plane-wave PAW in the DFT code, with a cutoff of 570 eV (the middle of a smooth one), 3 × 3 k-points centred on Γ, Gaussian smearing of 0.15 eV extrapolated to zero, and a dipole correction. Spin is collinear, with a free moment. Each site and saddle is converged to 0.03 eV/Å on DFT's own forces, and each saddle's DFT curvature along its path is negative or nearly zero, unless a doubt says otherwise. Forces had an SCF tolerance of 1e-6 eV an atom, which is looser than the default. Each energy had the default, and the program's search for lower electronic states.", "PBEsol": "Converged in the same way at its own lattice constant (-0.2%), with a cutoff of 420 eV. Its points began at r²SCAN+rVV10's, and it had no search of its own for other sites or paths.", "RPBE": "Converged in the same way at its own lattice constant (+1.7%), with a cutoff of 420 eV. r²SCAN+rVV10's points didn't give its barriers, so it had a search of its own, from those paths.", "search": "The learned potential PET-OMat-S v1.0.0, corrected to this case's 26 r²SCAN+rVV10 points, proposed the structures. From 6 unlike places it found 2 sites and traced 1 path between sites, and 2 exchanges with one surface atom, of which DFT followed the lowest if it came within about 0.6 eV of the hops. Every energy here is DFT's, but which sites a saddle joins, and the stability of each point in other directions, rest on that corrected potential.", "left_out": "The energies have no zero-point or thermal part, and no spin–orbit coupling. The cell is neutral, and the surface has no defects but those named."}, "known_errors": ["No measurement on a strained, capped, alloyed or partly covered metal was compared. Against 87 measured barriers on flat faces, mostly of metals, r²SCAN+rVV10's median error is 26% (0.08 eV), more often too high than too low, which misses our mark of 20%. Between cases that share an adatom or a substrate and differ by over 0.1 eV, it has the right order in 169 of 186 pairs, with a mean error of 47% of the mean difference. The measurements have errors too, and those of different laboratories sometimes differ severalfold. On the 67 that all three have, the median errors are 25% in r²SCAN+rVV10, 26% in PBEsol and 19% in RPBE.", "Against 26 measured adsorption energies of metal atoms, nearly all on metals, r²SCAN+rVV10's median error is 26% (0.53 eV; always guessing the measured median gives 15%), and it binds too strongly in 21. That misses our mark of 10%.", "A harder search from other starts, begun on another potential, was made for 24 random cases of this sort. It changed none of 31 barriers by over 0.03 eV, and 2 more had a value in only one of the searches. Rearranged structures are only met by chance, and it met one over 0.1 eV below the usual search's lowest in 1 of those cases. In one its lowest site was 1.6 eV (20%) higher.", "In 15 random cases on flat metals, two more layers with a finer k-mesh and more vacuum changed barriers by a mean of 0.01 eV (2% of their mean size) and at most 0.03 eV, and adsorption energies by a mean of 0.04 eV (1% or less of their mean size) and at most 0.14 eV. In 1 case the larger cell gave no barrier. In one more the two cells' lowest sites were unlike structures, 2.8 eV apart.", "In 11 random cases on flat metals, a wider cell changed barriers by a mean of 0.01 eV (3% of their mean size) and at most 0.07 eV, and adsorption energies by a mean of 0.04 eV (1% of their mean size) and at most 0.11 eV. In one more the two cells' lowest sites were unlike structures, 1.1 eV apart."], "meanings": "An adsorption energy is from the clean slab and the free atom, and is negative where the atom binds. A barrier for hopping is the highest saddle on the lowest route that was found from the adatom's lowest site to a copy of it, less that site's energy. A structure counts as rearranged, and not as a site, if an atom of the slab has left its place, or if the adatom lies over 2 Å below where it would touch the slab from above (by covalent radii). In an exchange the adatom takes a surface atom's place, and that atom becomes the adatom. Its barrier also counts from the lowest site.", "doubts": ["Some of these results are doubtful; see the notes after them."], "energies_eV": {"barrier for hopping, in the easiest direction": {"r²SCAN+rVV10": 0.079, "PBEsol": 0.23, "RPBE": 0.05}, "barrier for exchange with a surface atom": {"r²SCAN+rVV10": 0.133, "RPBE": 0.174}, "adsorption energy": {"r²SCAN+rVV10": -3.41, "PBEsol": -3.721, "RPBE": -2.541}}, "not_found": ["PBEsol has no barrier for exchange with a surface atom, as it puts the saddle's structure 0.001 eV below the site's."], "agreement_between_methods": ["The barrier for hopping spans 0.180 eV among these 3 methods, or 150% of their mean size.", "The adsorption energy spans 1.180 eV among these 3 methods, or 37% of their mean size.", "Of the easiest hop and exchange, the easiest hop is lower in r²SCAN+rVV10 and RPBE.", "They agree on the sign of each energy that more than one of them gives."], "rates_per_second": {"about": "At 25, 100, 250 and 400 °C, for crossing one copy of that saddle from the site that its barrier counts from, by transition-state theory with no tunnelling or recrossing. Every method takes r²SCAN+rVV10's prefactors, which treat the adatom alone, on a held slab, as a quantum harmonic oscillator. The prefactors haven't been checked against measurements, and an error of 0.1 eV in a barrier changes a rate 49-fold at 25 °C and 5.6-fold at 400 °C.", "hopping, in the easiest direction": {"prefactor": "4.6e12, 4.6e12, 4.6e12, 4.5e12 (from vibrations of 4.3, 5.1 and 5.1 THz at the site, and 4.7 and 5.3 THz across the saddle)", "note": "The barrier is under 3 kT from 25 °C in RPBE, and from 100 °C in r²SCAN+rVV10. The motion is then no longer by separate hops, and the rate is only a scale.", "r²SCAN+rVV10": "2.1e11, 3.9e11, 7.9e11, 1.2e12", "PBEsol": "6.0e8, 3.6e9, 2.8e10, 8.6e10", "RPBE": "6.6e11, 9.7e11, 1.5e12, 1.9e12", "fastest_over_slowest": "1.1e3, 2.7e2, 54, 22"}, "exchange with a surface atom": {"prefactor": "4.6e12, 4.6e12, 4.6e12, 4.5e12 (assumed to be that for hopping in the easiest direction, so these rates may be tenfold off or more)", "note": "The barrier is under 3 kT from 250 °C in r²SCAN+rVV10, and from 400 °C in RPBE. The motion is then no longer by separate hops, and the rate is only a scale.", "r²SCAN+rVV10": "2.6e10, 7.3e10, 2.4e11, 4.6e11", "RPBE": "5.3e9, 2.0e10, 9.6e10, 2.3e11", "fastest_over_slowest": "4.9, 3.6, 2.5, 2"}}, "routes_in_r²SCAN+rVV10": {"barrier for hopping, in the easiest direction": "Routes of this height span the whole plane. On the corrected potential one of them has 2 moves, of 1.7 and 1.7 Å, and advances by (-1.4, 2.4) Å.", "barrier for exchange with a surface atom": "On the corrected potential the Cu atom that is pushed out ends 2.8 Å from where the adatom was."}, "sites_and_saddles_in_r²SCAN+rVV10": {"lowest site": {"place": "an hcp hollow (above an atom of the second layer)", "nearest_neighbours_A": "1 Cu at 2.32, 2 Cu at 2.33, 1 Pt at 2.66", "height_over_the_clean_slab's_outermost_atom_A": 0.94, "most_displaced_atom_of_the_slab": "Cu, by 0.55 Å", "adatom's_Bader_charge_e": 0.27, "adatom's_Hirshfeld_moment_muB": 2.24, "cell's_moment_muB": 7.12, "change_in_the_work_function_eV": -0.01, "atoms_around_the_adatom_A": "Co 0.00 0.00 0.00; Cu 1.85 1.07 -0.91; Cu -0.02 -2.14 -0.91; Cu -1.86 1.06 -0.91; Pt -0.01 0.00 -2.66; Cu 2.62 -1.52 -0.92; Cu -0.01 3.06 -0.92; Cu -2.68 -1.54 -0.92; Pt 2.77 -0.01 -3.00; Pt 1.37 2.41 -3.00; Pt 1.38 -2.41 -2.99; Pt -1.40 2.41 -2.99; Pt -1.41 -2.40 -2.99; Pt -2.79 -0.01 -2.99"}, "saddle of the hop": {"energy_over_the_lowest_site_eV": 0.079, "place": "a bridge", "nearest_neighbours_A": "2 Cu at 2.31, 1 Cu at 2.57", "height_over_the_clean_slab's_outermost_atom_A": 1.61, "most_displaced_atom_of_the_slab": "Cu, by 0.25 Å", "adatom's_Bader_charge_e": 0.15, "adatom's_Hirshfeld_moment_muB": 2.16, "cell's_moment_muB": 5.92, "change_in_the_work_function_eV": -0.21, "adatom's_rough_share_of_the_motion_along_the_path": 0.8, "atoms_around_the_adatom_A": "Co 0.00 0.00 0.00; Cu 0.69 1.49 -1.63; Cu -0.95 -1.34 -1.63; Cu 1.77 -1.02 -1.55; Cu -2.00 1.16 -1.54; Pt -0.79 0.45 -3.65; Cu 3.35 1.27 -1.61; Cu 0.57 -3.54 -1.61; Cu -3.60 -1.19 -1.60; Cu -0.77 3.71 -1.60; Pt 0.57 -1.94 -3.65; Pt 1.96 0.48 -3.65"}, "saddle of the exchange": {"energy_over_the_lowest_site_eV": 0.133, "nearest_neighbours_A": "1 Cu at 2.27, 1 Pt at 2.42, 2 Cu at 2.53, 2 Pt at 2.66", "height_over_the_clean_slab's_outermost_atom_A": -0.0, "most_displaced_atom_of_the_slab": "Cu, by 1.90 Å, with its neighbours 2 Cu at 2.21, 1 Co at 2.27 Å", "adatom's_Bader_charge_e": 0.34, "adatom's_Hirshfeld_moment_muB": 2.06, "cell's_moment_muB": 7.09, "change_in_the_work_function_eV": 0.13, "adatom's_rough_share_of_the_motion_along_the_path": 0.06, "atoms_around_the_adatom_A": "Co 0.00 0.00 0.00; Cu 0.01 -2.17 0.67; Pt 0.01 1.25 -2.07; Cu -1.40 2.11 0.01; Cu 1.41 2.10 0.01; Pt -1.36 -1.22 -1.93; Pt 1.37 -1.22 -1.93; Cu -2.74 -0.37 0.05; Cu 2.76 -0.36 0.05; Cu -1.97 -2.96 0.09; Cu 1.99 -2.96 0.09; Pt -2.76 1.20 -2.01; Pt 2.78 1.20 -2.01; Pt 0.01 -3.56 -1.85"}, "end of the exchange": {"nearest_neighbours_A": "1 Cu at 2.37, 2 Pt at 2.53, 1 Pt at 2.63, 2 Cu at 2.69, 2 Cu at 2.79", "height_over_the_clean_slab's_outermost_atom_A": -0.03, "most_displaced_atom_of_the_slab": "Cu, by 2.26 Å, with its neighbours 2 Cu at 2.34, 1 Co at 2.37 Å", "place": "in the place of the atom that it pushed out", "adatom's_Bader_charge_e": 0.4, "adatom's_Hirshfeld_moment_muB": 2.14, "cell's_moment_muB": 7.56, "change_in_the_work_function_eV": -0.12, "atoms_around_the_adatom_A": "Co 0.00 0.00 0.00; Cu 1.49 -0.86 1.63; Pt 0.12 1.55 -2.00; Pt -1.28 -0.88 -2.00; Pt 1.49 -0.86 -1.98; Cu -2.68 -0.07 0.03; Cu -1.28 2.36 0.03; Cu 1.52 2.34 0.05; Cu -1.27 -2.48 0.05; Cu 2.97 0.01 0.04; Cu 1.48 -2.58 0.04; Pt -2.66 1.54 -2.00; Pt 2.88 1.54 -2.01; Pt 0.10 -3.27 -2.01"}, "other site 1": {"energy_over_the_lowest_site_eV": 0.027, "place": "an fcc hollow (above no atom of the second layer)", "nearest_neighbours_A": "3 Cu at 2.35", "height_over_the_clean_slab's_outermost_atom_A": 1.56, "most_displaced_atom_of_the_slab": "Cu, by 0.16 Å", "adatom's_Bader_charge_e": 0.16, "adatom's_Hirshfeld_moment_muB": 2.14, "cell's_moment_muB": 6.84, "change_in_the_work_function_eV": -0.19, "atoms_around_the_adatom_A": "Co 0.00 0.00 0.00; Cu 0.00 1.76 -1.55; Cu 1.53 -0.88 -1.55; Cu -1.53 -0.88 -1.55; Cu 2.72 1.57 -1.54; Cu -2.72 1.57 -1.53; Cu 0.00 -3.14 -1.53; Pt -1.37 0.79 -3.58; Pt 0.00 -1.59 -3.58; Pt 1.38 0.79 -3.58"}}, "in_the_other_searches": {"RPBE": {"lowest site": {"place": "an fcc hollow (above no atom of the second layer)", "nearest_neighbours_A": "3 Cu at 2.41", "size_of_the_adatom's_moment_muB": 2.12}, "saddle of the easiest hop": {"place": "a bridge", "nearest_neighbours_A": "2 Cu at 2.36, 1 Cu at 2.70, 1 Cu at 2.77", "size_of_the_adatom's_moment_muB": 2.14}}}, "clean_surface": {"work_function_eV": {"r²SCAN+rVV10": 4.71, "PBEsol": 4.73, "RPBE": 4.43}, "top_layer's_d_band_centre_from_the_Fermi_level_eV": {"r²SCAN+rVV10": {"Cu": -2.01}}}, "free_atom": {"moment_muB": {"r²SCAN+rVV10": 3.0, "PBEsol": 3.0, "RPBE": 3.0}}, "notes_on_the_results": {"doubts": ["At the lowest site the atom lies at least partly within the top layer, so it is no ordinary adatom, and a hop's barrier includes its climb out.", "For the clean slab, the program warned in r²SCAN+rVV10 that it couldn't rule out a lower magnetic state."]}, "run_times": ["r²SCAN+rVV10 relaxation of a bulk metal in the DFT code (1 atoms): 10 s on 8 vCPUs (AMD EPYC).", "r²SCAN+rVV10 relaxation of a clean slab (64 atoms): 1,354 s on 16 vCPUs (AMD EPYC).", "search for sites and paths on the learned potential PET-OMat-S v1.0.0 (65 atoms): 123 s on 8 vCPUs (AMD EPYC).", "r²SCAN+rVV10 single points that steer the search in the DFT code, 6 runs (65 atoms): 20 to 41 s each on one H100.", "search for sites and paths on the learned potential PET-OMat-S v1.0.0, corrected to the DFT points so far, 7 runs (65 atoms): 96 to 289 s each on 8 vCPUs (AMD EPYC, Intel Xeon).", "r²SCAN+rVV10 points that settle a minimum, and its search for lower states, in the DFT code, 4 runs (65 atoms): 51 to 87 s each on one H100.", "r²SCAN+rVV10 points that settle a saddle, and its search for lower states, in the DFT code, 3 runs (65 atoms): 65 to 85 s each on one H100.", "r²SCAN+rVV10 single point of a clean slab, with the search for lower states, in the DFT code (64 atoms): 3,303 s on 16 vCPUs (Intel Xeon).", "r²SCAN+rVV10 states of a free atom in the DFT code (1 atoms): 275 s on 8 vCPUs (AMD EPYC).", "r²SCAN+rVV10 single points for the adatom's vibrations in the DFT code, 2 runs (65 atoms): 50 to 83 s each on one H100.", "PBEsol relaxation of a bulk metal in the DFT code (1 atoms): 7 s on 8 vCPUs (AMD EPYC).", "PBEsol relaxation of a clean slab, 2 runs (64 atoms): 18 to 202 s each on 16 vCPUs (AMD EPYC).", "PBEsol single point of a clean slab, with the search for lower states, in the DFT code (64 atoms): 336 s on 16 vCPUs (Intel Xeon 6975P-C).", "PBEsol states of a free atom in the DFT code (1 atoms): 26 s on 8 vCPUs (AMD EPYC).", "PBEsol points that settle a minimum, and its search for lower states, in the DFT code, 2 runs (65 atoms): 27 to 48 s each on one H100.", "PBEsol points that settle a saddle, and its search for lower states, in the DFT code, 3 runs (65 atoms): 31 to 67 s each on one H100.", "RPBE relaxation of a bulk metal in the DFT code (1 atoms): 8 s on 8 vCPUs (AMD EPYC).", "RPBE relaxation of a clean slab, 2 runs (64 atoms): 21 to 214 s each on 16 vCPUs (AMD EPYC).", "RPBE single point of a clean slab, with the search for lower states, in the DFT code (64 atoms): 419 s on 16 vCPUs (AMD EPYC 9755).", "RPBE states of a free atom in the DFT code (1 atoms): 30 s on 8 vCPUs (AMD EPYC).", "RPBE points that settle a minimum, and its search for lower states, in the DFT code, 3 runs (65 atoms): 29 to 69 s each on one H100.", "RPBE points that settle a saddle, and its search for lower states, in the DFT code, 3 runs (65 atoms): 37 to 61 s each on one H100.", "RPBE single points that steer the search in the DFT code, 2 runs (65 atoms): 11 to 16 s each on one H100."]}